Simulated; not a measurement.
{"formula": "Ba2AuIn2", "space_group": "C2/m", "property": "plasma frequency and Fermi velocity", "method": {"name": "r²SCAN", "program": "The DFT code and BoltzTraP2 26.3.1", "known_error": "In our tests on 28 metals, its plasma frequencies missed the measured ones by 13% in the median and were mostly too high, most of all in the magnets Fe and FeSn, at 1.7 and 2.6 times the measured."}, "notes": ["BoltzTraP2 interpolated the bands from 1412 irreducible k-points. The sums over the Fermi surface are at 300 K, without spin–orbit coupling. The plasma frequency is Drude's, unscreened. All electrons are taken to have one mean free path λ, which isn't calculated. Correlations that make electrons heavier are left out."], "values": {"plasma_frequency_eV": 2.88, "rms_fermi_velocity_1e5_m_per_s": 3.79, "resistivity_times_mean_free_path_1e-16_ohm_m2": 24.3, "lowest_plasma_frequency_eV": 1.88, "highest_plasma_frequency_eV": 3.72, "resistivity_times_mean_free_path_along_best_axis_1e-16_ohm_m2": 15.0, "resistivity_times_mean_free_path_along_worst_axis_1e-16_ohm_m2": 47.3}, "structure": {"cell": {"a": 12.747, "b": 4.628, "c": 12.591, "beta": 112.73}, "sites": [["Ba", "4i", 0.0163, 0, 0.1615], ["Ba", "4i", 0.1891, 0, 0.6189], ["Au", "4i", 0.3201, 0, 0.1795], ["In", "4i", 0.3025, 0, 0.943], ["In", "4i", 0.4749, 0, 0.6122]], "relaxed_in": "r²SCAN", "starting_structure": "a calculated one from the Alexandria database"}, "ground_state": {"method": "r²SCAN", "program": "dft", "energy_above_hull_meV_per_atom": 86, "magnetic_order": "none"}, "notes_on_the_results": {"notes": ["The plasma frequency is 3.72 eV along b, 2.73 at 4° from [101] and 1.88 at 3° from [10−1], with a root mean square of 2.88. On their own k-mesh, these sums have 0.76 states per eV and atom at the Fermi level.", "The resistivity times λ is 15.0 × 10⁻¹⁶ Ω m² along b, 28.2 at 6° from [101] and 47.3 at 7° from [10−1], with a harmonic mean of 24.3."]}, "run_times": {"this_property": ["r²SCAN single point with band energies, 7 runs (10 atoms, 162 k-points): from 13 s (bands at 69 k-points) to 57 s (bands at 1,412 k-points) on 16 vCPUs, summing to 3.5 min.", "BoltzTraP2, band interpolation and Boltzmann transport, 4 runs (10 atoms, 7 bands): from 3 s (69 irreducible k-points) to 8 s (1,412 irreducible k-points) on 4 vCPUs (AMD EPYC), summing to 17 s.", "Together these used 57 vCPU-minutes."]}}